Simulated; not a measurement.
{"formula": "CoNi14Ir", "space_group": "Amm2", "property": "magnetocrystalline anisotropy and orbital moments", "method": {"name": "r²SCAN with spin–orbit coupling, in the projected form, by second variation, summed by tetrahedra, without the spins' canting", "program": "dft", "known_error": "On 20 ferromagnetic metals in our tests, given their measured structures and orders, it had the measured easy direction for 16 and the anisotropy constant within a factor of two for 10, but another order can reverse its sign. r²SCAN has no unique form for spins that can tilt. On 60 random magnets with small cells, in the DFT code but with smearing, older PAW data and coarser k-meshes, the spin–orbit part in its multicollinear form, which we trust less, differed from the projected form's by a median of 21%, and had the other sign for 6."}, "notes": ["The anisotropy is for 0 K, and includes the dipolar energy. We haven't tested the orbital moments against measurements.", "An element's sites are numbered as they come in the structure.", "The remaining notes are on the crystal's structure and ground state.", "r²SCAN puts the magnetic metals Cr, Fe and Co too low in energy beside many of their compounds, so one that has been made can seem unstable, most of all where that element is among its competing phases.", "r²SCAN can give a metal moments that are too large, or that the real one lacks, and can choose the wrong order."], "caution": "Some of these results are doubtful; see the notes after them.", "structure": {"cell": {"a": 8.119, "b": 4.961, "c": 8.628}, "sites": [["Co", "2a", 0, 0, 0], ["Ni", "2b", 0.5, 0, 0.1676], ["Ni", "2b", 0.5, 0, 0.6686], ["Ni", "4c", 0.2502, 0, 0.8343], ["Ni", "4c", 0.2538, 0, 0.3328], ["Ni", "4d", 0, 0.2488, 0.2482], ["Ni", "4e", 0.5, 0.2497, 0.9174], ["Ni", "8f", 0.2529, 0.2472, 0.0843], ["Ir", "2a", 0, 0, 0.4984]], "relaxed_in": "r²SCAN", "starting_structure": "a calculated one from the Alexandria database"}, "values": {"anisotropy_constant_MJ_per_m3": 0.091, "anisotropy_energy_meV_per_magnetic_atom": 0.0066, "easy_axis": "a", "hard_axis": "b", "direction_is_clear_of_the_k_point_error": false, "spin_magnetisation_T": 0.87, "orbital_moments_μB": {"spins along a": {"Co": 0.094, "Ni1": 0.046, "Ni2": 0.054, "Ni3": 0.057, "Ni4": 0.055, "Ni5": 0.041, "Ni6": 0.055, "Ni7": 0.05, "Ir": 0.095}, "spins along c": {"Co": 0.094, "Ni1": 0.044, "Ni2": 0.058, "Ni3": 0.059, "Ni4": 0.052, "Ni5": 0.054, "Ni6": 0.05, "Ni7": 0.049, "Ir": 0.096}}}, "ground_state": {"method": "r²SCAN", "program": "dft", "energy_above_hull_meV_per_atom": 22, "magnetic_order": "ferromagnetic"}, "notes_on_the_results": {"notes": ["Spin–orbit coupling is added to the collinear state by second variation. In r²SCAN the spin moments within atomic spheres are Co 2.02, Ni1 0.74, Ni2 0.80, Ni3 0.90, Ni4 0.80, Ni5 0.76, Ni6 0.84, Ni7 0.80, Ir 0.66 μB. The magnetic atoms are taken to be those of Co, Ni1, Ni2, Ni3, Ni4, Ni5, Ni6 and Ni7.", "The easiest direction comes out as a. Spins along c cost 0.0066 meV per magnetic atom more, and along b, the hardest, 0.0623. The barrier between the first two is K = 0.091 MJ/m³, to within about 0.068 from the k-points and how they are summed. K is too near its error, so which direction is easier isn't settled.", "In meV per magnetic atom, the energy along c less that along a is made of +0.0106 from spin–orbit coupling in second variation with smearing, −0.0041 from removing the smearing and +0.0000 from the dipolar fields between the atoms (without a sample's shape). Half the change in each element's spin–orbit energy is Co −0.0176, Ni −0.0034, Ir +0.0383. That splits what two elements cause together equally between them, and would add up to the first part if second order were exact. Here the shares add up to +0.0173, which is far from it, so they are at best a rough guide to which element causes the anisotropy.", "Orbital moments are means over a site's atoms, projected on orthogonalised (Löwdin) atomic orbitals, in second variation, and positive where parallel to the atom's spin.", "The anisotropy field 2|K|/M would be 0.263 T and the hardness 0.39, but no field, magnetic hardness or energy product is given as a value, since K's sign isn't settled.", "The elements' parts nearly cancel, so second variation may be far off a self-consistent result.", "The dipolar part is summed over the spin density of the run without spin–orbit coupling. It leaves out each atom's field on itself, taking an atom to be all the points that lie nearest to it.", "In its projected form, r²SCAN sees the spin density only along the direction that is being tested, so a tilt of the spins away from that direction has no exchange field. Symmetry lets the spins cant when they lie along some of these directions. The projected form leaves out the energy of that canting, which can exceed the whole anisotropy, and reverse its sign.", "The finest k-mesh has 6,912 points. The directions' energies are summed on it by tetrahedra, which have no smearing but converge more slowly with the k-mesh. The density, the spin and orbital moments and the elements' shares have a Gaussian smearing of 0.1 eV. The PAW data and the cutoff, of 627 eV, are the defaults of the DFT code."]}, "run_times": {"this_property": ["r²SCAN single point (16 atoms, 256 k-points, spin-polarised): 74 s on 8 vCPUs (Intel Xeon).", "NumPy and SciPy, dipolar sum over the spin density: 5 s on 8 vCPUs (Intel Xeon).", "r²SCAN single point with force-theorem magnetic anisotropy, continued from the converged state, 2 runs (16 atoms, 256 k-points, spin-polarised): 15 min (2,048-point k-mesh for the non-self-consistent bands) and 33 min (6,912-point k-mesh for the non-self-consistent bands) on 8 vCPUs (Intel Xeon).", "Together these used 6.6 vCPU-hours."]}}